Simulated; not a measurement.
{"material": "amorphous Hf₀.₆Ti₀.₄O₁.₄₅N₀.₃₆ on GaN", "family": "amorphous insulators on GaN and silicon carbide", "design": {"channel": "GaN", "host": "Hf", "guest": "Ti", "share": 0.4, "nitrogen": 0.2}, "what": "one cell of amorphous Hf₀.₆Ti₀.₄O₁.₄₅N₀.₃₆", "formula": "Hf22Ti15N14O53", "method": "Quenched from the melt with the learned potential PET-MAD, which also gave the vibrations, and relaxed with its cell in r²SCAN (our DFT code). The gap with vibrations is from one snapshot, so its difference from the gap at rest is noisy. A gap is at Γ. It passes over one filled level for every 20 anions, and up to as many empty ones that are spread over fewer than ten atoms. The optical permittivity is from r²SCAN in VASP.", "check_against_measurements": {"summary": "Barriers for holes were compared with 18 photoemission values from three groups, mostly of simple oxides on GaN. A change of insulator within one group's values was 0.63 eV off, against 1.03 eV for predicting no change, but among the metal oxides alone it was hardly better than predicting no change. Barriers for electrons failed the same check (1.6 eV off, no better than no change), and oxynitrides, the interface's own dipole and the other properties are unchecked.", "properties": {"barrier for holes": {"bar": "missed, with an error in a change of 0.63 eV, where 0.5 was allowed and predicting no change gives 1.03", "least_change_taken_as_resolved": "0.65 eV"}}, "failed": {"barrier for electrons": "an error in a change of 1.63 eV, against a bar of 0.50 and 1.60 for predicting no change"}}, "known_limit": "Against 12 measured cases on GaN and SiC, ten of this method's conduction edges were within about 0.8 eV, as often high as low. MgO's was about 3 eV too low, and that of an oxide of Al and Ti 1.5 eV too high. So a change in the barrier for electrons between insulators was no better than predicting none.", "caveats": ["By our own rule, a cell is partly crystallised if its cations' strongest Bragg peak is over half a perfect crystal's. Glassy ones have 0.15 to 0.4 of it, and some lie between.", "The hybrid's gaps of these glasses can miss those of real films by about 2 eV either way. Silica's is 9.9 eV against a measured 8.9 (Afanas'ev and Stesmans, 2000), and MgO's barriers on GaN are 2.3 eV for holes and 0.1 for electrons, against a measured 1.2 and 2.8 (Supardan and colleagues, 2019)."], "quench_ps": 13.8, "partly_crystallised": false, "density_g_cm3": 7.045, "optical_permittivity_zz": 5.126, "gap_ev": {"r2scan": 2.882, "hse06": 3.827, "dielectric_dependent_pbe0": 4.101, "dielectric_dependent_pbe0_with_vibrations": 4.073}, "cations": {"Hf": {"anions_around": 6.227, "median_bond_angstrom": 2.112}, "Ti": {"anions_around": 5.267, "median_bond_angstrom": 1.946}}, "largest_force_left_ev_angstrom": 0.051, "structure_from_learned_potential": {"lattice_angstrom": [[11.022, 0.0, 0.0], [0.0, 11.022, 0.0], [0.0, 0.0, 11.022]], "sites_fractional": [["Hf", 0.2112, 0.1095, 0.4675], ["O", 0.0728, 0.774, 0.6541], ["O", 0.337, 0.6107, 0.0461], ["Hf", 0.5824, 0.7534, 0.8945], ["O", 0.8011, 0.6653, 0.5404], ["N", 0.1339, 0.9502, 0.0318], ["O", 0.7145, 0.2135, 0.8749], ["Ti", 0.5666, 0.7545, 0.2447], ["O", 0.482, 0.3713, 0.946], ["O", 0.8629, 0.3097, 0.6477], ["O", 0.3837, 0.3844, 0.1466], ["O", 0.1415, 0.4952, 0.7673], ["O", 0.216, 0.1662, 0.0933], ["N", 0.6805, 0.6877, 0.3434], ["Ti", 0.2094, 0.3676, 0.6611], ["Hf", 0.7737, 0.4702, 0.5823], ["Ti", 0.0175, 0.4616, 0.4064], ["O", 0.3091, 0.2584, 0.3895], ["Hf", 0.2675, 0.7818, 0.0176], ["Ti", 0.9256, 0.0014, 0.307], ["O", 0.4806, 0.1054, 0.9231], ["Hf", 0.4803, 0.2664, 0.5087], ["Hf", 0.5839, 0.002, 0.0382], ["O", 0.5153, 0.9071, 0.317], ["N", 0.6433, 0.8232, 0.109], ["O", 0.4657, 0.4309, 0.4053], ["O", 0.299, 0.5879, 0.3751], ["Ti", 0.4256, 0.5561, 0.5065], ["O", 0.4582, 0.0959, 0.1484], ["O", 0.1187, 0.3787, 0.0311], ["O", 0.7377, 0.6733, 0.9479], ["O", 0.1356, 0.6669, 0.1369], ["Hf", 0.1494, 0.1223, 0.9092], ["Hf", 0.95, 0.1546, 0.6865], ["O", 0.717, 0.4465, 0.036], ["Ti", 0.1784, 0.9855, 0.2049], ["N", 0.84, 0.4527, 0.3935], ["N", 0.8638, 0.6413, 0.1778], ["Ti", 0.462, 0.5154, 0.046], ["Hf", 0.3876, 0.1293, 0.7615], ["O", 0.69, 0.3274, 0.2242], ["Hf", 0.0418, 0.6486, 0.7833], ["Hf", 0.7862, 0.2628, 0.0414], ["Ti", 0.9682, 0.967, 0.9987], ["Ti", 0.8116, 0.7721, 0.0753], ["O", 0.4667, 0.7253, 0.4698], ["Hf", 0.3019, 0.4133, 0.303], ["N", 0.1144, 0.4108, 0.2715], ["O", 0.709, 0.107, 0.0937], ["Ti", 0.0496, 0.4005, 0.8871], ["Hf", 0.4268, 0.8928, 0.5451], ["Hf", 0.7275, 0.5055, 0.2195], ["Hf", 0.4992, 0.4322, 0.7726], ["O", 0.8751, 0.883, 0.4071], ["O", 0.5558, 0.5841, 0.1711], ["O", 0.988, 0.0448, 0.8378], ["O", 0.8312, 0.1323, 0.3502], ["N", 0.3621, 0.4566, 0.6336], ["N", 0.0393, 0.6258, 0.3879], ["O", 0.2929, 0.8317, 0.1964], ["O", 0.2968, 0.0316, 0.3166], ["O", 0.1144, 0.3971, 0.5354], ["N", 0.075, 0.1049, 0.2931], ["O", 0.1792, 0.7566, 0.8579], ["N", 0.6645, 0.3166, 0.5236], ["O", 0.6251, 0.8883, 0.5314], ["O", 0.0849, 0.8745, 0.2957], ["Ti", 0.4646, 0.0602, 0.3133], ["N", 0.6816, 0.4315, 0.7547], ["O", 0.8931, 0.3483, 0.9017], ["Ti", 0.6954, 0.2552, 0.7178], ["O", 0.5066, 0.5868, 0.8853], ["O", 0.4318, 0.8395, 0.9655], ["O", 0.0809, 0.2598, 0.7762], ["O", 0.6635, 0.9286, 0.8851], ["O", 0.237, 0.0086, 0.7921], ["O", 0.4278, 0.0781, 0.4944], ["O", 0.3467, 0.7815, 0.6709], ["O", 0.2796, 0.2123, 0.6179], ["O", 0.5702, 0.1839, 0.3603], ["O", 0.8861, 0.926, 0.1519], ["O", 0.244, 0.942, 0.5451], ["Hf", 0.016, 0.5297, 0.1249], ["Hf", 0.6644, 0.9466, 0.7029], ["O", 0.7739, 0.087, 0.6697], ["N", 0.5185, 0.251, 0.7002], ["O", 0.9619, 0.1541, 0.045], ["N", 0.2901, 0.2398, 0.8721], ["Hf", 0.1813, 0.7175, 0.3002], ["O", 0.916, 0.82, 0.9466], ["Hf", 0.3873, 0.2315, 0.0285], ["Hf", 0.0618, 0.2502, 0.1713], ["Ti", 0.6418, 0.7178, 0.5255], ["Hf", 0.799, 0.5114, 0.8803], ["N", 0.9839, 0.5593, 0.9431], ["O", 0.6374, 0.7596, 0.7193], ["O", 0.4887, 0.9772, 0.7025], ["O", 0.0492, 0.1096, 0.5511], ["Hf", 0.8718, 0.7075, 0.3754], ["O", 0.9111, 0.3675, 0.1515], ["O", 0.589, 0.5589, 0.5712], ["Ti", 0.2069, 0.8549, 0.7045], ["Ti", 0.7283, 0.2618, 0.3741], ["O", 0.8917, 0.5566, 0.7188]]}, "structure_after_r2scan": {"lattice_angstrom": [[11.454, 0.136, -0.002], [0.136, 10.772, -0.057], [-0.002, -0.057, 10.869]], "sites_fractional": [["Hf", 0.2059, 0.1147, 0.4685], ["O", 0.0683, 0.7868, 0.6626], ["O", 0.3363, 0.6111, 0.0368], ["Hf", 0.5971, 0.7607, 0.9114], ["O", 0.7778, 0.6569, 0.5492], ["N", 0.1365, 0.9451, 0.0298], ["O", 0.7076, 0.2197, 0.882], ["Ti", 0.5691, 0.7508, 0.2496], ["O", 0.4693, 0.3803, 0.9333], ["O", 0.8627, 0.2997, 0.6502], ["O", 0.383, 0.3933, 0.1485], ["O", 0.13, 0.4975, 0.7793], ["O", 0.2119, 0.1615, 0.0854], ["N", 0.6811, 0.6743, 0.343], ["Ti", 0.215, 0.3669, 0.6847], ["Hf", 0.7968, 0.4593, 0.5811], ["Ti", 0.0404, 0.4693, 0.4185], ["O", 0.3257, 0.2406, 0.3716], ["Hf", 0.2776, 0.786, 0.0109], ["Ti", 0.94, 0.9871, 0.3063], ["O", 0.4661, 0.1113, 0.9248], ["Hf", 0.4924, 0.2705, 0.5025], ["Hf", 0.5682, 0.0056, 0.0593], ["O", 0.5264, 0.9337, 0.2581], ["N", 0.6582, 0.8159, 0.1062], ["O", 0.4427, 0.4375, 0.4299], ["O", 0.2845, 0.5911, 0.3861], ["Ti", 0.3861, 0.5801, 0.5353], ["O", 0.4409, 0.1262, 0.1486], ["O", 0.1155, 0.3735, 0.0318], ["O", 0.7535, 0.6765, 0.9411], ["O", 0.1387, 0.6612, 0.1337], ["Hf", 0.153, 0.1165, 0.8976], ["Hf", 0.947, 0.1417, 0.6863], ["O", 0.7182, 0.4451, 0.0355], ["Ti", 0.1871, 0.992, 0.203], ["N", 0.8743, 0.4721, 0.4056], ["N", 0.8634, 0.6402, 0.1849], ["Ti", 0.461, 0.5187, 0.0431], ["Hf", 0.39, 0.129, 0.753], ["O", 0.707, 0.3273, 0.23], ["Hf", 0.0287, 0.6648, 0.8072], ["Hf", 0.7908, 0.2556, 0.048], ["Ti", 0.9794, 0.9581, 0.996], ["Ti", 0.8177, 0.7697, 0.0762], ["O", 0.4724, 0.7437, 0.4169], ["Hf", 0.3045, 0.4112, 0.3092], ["N", 0.1209, 0.4066, 0.2747], ["O", 0.6951, 0.1102, 0.1002], ["Ti", 0.0425, 0.3995, 0.8893], ["Hf", 0.4202, 0.8944, 0.5289], ["Hf", 0.7295, 0.5088, 0.2137], ["Hf", 0.507, 0.4541, 0.7626], ["O", 0.8828, 0.8717, 0.4034], ["O", 0.558, 0.5869, 0.1664], ["O", 0.9945, 0.0367, 0.8374], ["O", 0.8461, 0.1236, 0.347], ["N", 0.3475, 0.4686, 0.6588], ["N", 0.044, 0.6383, 0.3851], ["O", 0.289, 0.8328, 0.1903], ["O", 0.3005, 0.0061, 0.3355], ["O", 0.129, 0.3936, 0.5449], ["N", 0.0891, 0.1089, 0.2966], ["O", 0.1933, 0.7469, 0.848], ["N", 0.6722, 0.3255, 0.5068], ["O", 0.6123, 0.8817, 0.5301], ["O", 0.0894, 0.8823, 0.2925], ["Ti", 0.4485, 0.0733, 0.3062], ["N", 0.6856, 0.4381, 0.7446], ["O", 0.8907, 0.3398, 0.9016], ["Ti", 0.6945, 0.2543, 0.7247], ["O", 0.5183, 0.5962, 0.8906], ["O", 0.4393, 0.8425, 0.9802], ["O", 0.0721, 0.2504, 0.7759], ["O", 0.6428, 0.9462, 0.8921], ["O", 0.245, 0.9976, 0.7932], ["O", 0.443, 0.0768, 0.4946], ["O", 0.331, 0.7445, 0.6163], ["O", 0.285, 0.2145, 0.6116], ["O", 0.5727, 0.1776, 0.3546], ["O", 0.8947, 0.9186, 0.1461], ["O", 0.2473, 0.9515, 0.5557], ["Hf", 0.0167, 0.5303, 0.1356], ["Hf", 0.6485, 0.9477, 0.7067], ["O", 0.7702, 0.0804, 0.6768], ["N", 0.5236, 0.2532, 0.695], ["O", 0.9531, 0.1455, 0.0551], ["N", 0.2796, 0.247, 0.8542], ["Hf", 0.181, 0.7207, 0.2963], ["O", 0.9377, 0.8057, 0.9331], ["Hf", 0.3713, 0.246, 0.0166], ["Hf", 0.0595, 0.2494, 0.171], ["Ti", 0.6266, 0.7102, 0.5191], ["Hf", 0.8006, 0.5052, 0.8781], ["N", 0.975, 0.5551, 0.9532], ["O", 0.6475, 0.767, 0.7324], ["O", 0.4712, 0.9593, 0.7013], ["O", 0.0496, 0.1034, 0.5518], ["Hf", 0.8703, 0.6866, 0.3876], ["O", 0.9129, 0.3696, 0.1554], ["O", 0.5379, 0.5887, 0.6007], ["Ti", 0.2082, 0.8408, 0.6956], ["Ti", 0.7216, 0.2346, 0.3681], ["O", 0.9007, 0.5574, 0.7223]]}, "run_times": ["r²SCAN and HSE06 on the channel's crystal in our DFT code (4 atoms): 11 s on 16 vCPUs (Intel Xeon).", "melt, quench and vibrations of the glass with PET-MAD, 6 runs (104 atoms): 2,170 to 2,314 s each on 4 vCPUs (AMD EPYC).", "r²SCAN relaxation of the glass in our DFT code, 6 runs (104 atoms): 270 to 651 s each on 16 vCPUs (AMD EPYC, Intel Xeon).", "levels of the glass in our DFT code, once with HSE06 and twice with dielectric-dependent PBE0, 6 runs (104 atoms): 491 to 787 s each on 16 vCPUs (AMD EPYC).", "melt and quench of the insulator on the channel with PET-MAD, 10 runs (289 atoms): 822 to 1,958 s each on 16 vCPUs (AMD EPYC, Intel Xeon).", "r²SCAN relaxation of the stack in our DFT code, 10 runs (379 atoms): 500 to 854 s each on 16 vCPUs (AMD EPYC, Intel Xeon)."]}